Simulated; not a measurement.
{"property": "capture of carriers at a defect's level", "host": "3C-SiC", "formula": "SiC", "space_group": "F-43m", "defect": "Ag on a site of Si", "symbol": "Ag_Si", "level": "(-1/-2)", "series": ["Capture at the levels of Ag_Si in 3C-SiC", "Capture at the (-1/-2) level of Ag_Si in 3C-SiC, alone and with a neighbouring defect", "Capture at the (-1/-2) level of defects on a site of Si in 3C-SiC", "Capture at the (-1/-2) level of Ag on a group-IV site, in several hosts"], "method": "Every value is calculated by DFT, and not measured, in our plane-wave PAW DFT code. Each is under its method's name: the screened hybrid HSE06; DD-r²SCAN, which is r²SCAN with a share of 1/ε∞ = 0.153 of unscreened exact exchange; the middle-range hybrid HISS; or plain r²SCAN, whose gap is too narrow. The cell has 216 sites, on r²SCAN's lattice, with a shifted 2×2×2 k-mesh and smooth cutoffs centred on 390 eV (HSE06 and HISS) and 420 eV (DD-r²SCAN and r²SCAN). Each charge's start came from a search of many sites, shapes and spins in r²SCAN and HSE06. HSE06 relaxed those starts. To find two states that a downhill path joins, one charge's structure is then given the other charge and relaxed. Each method relaxed both states at those spins, and followed each along the line through the minima, with closed shells kept unpolarised. Lower electronic states were searched for at both minima's structures, and not at the other points. The points take a looser SCF tolerance than the default, which moved a test's energy by under 0.2 meV. Where the carrier leaves its orbital on the defect, the difference of the two curves is extended as a straight line. Levels have Kumagai and Oba's correction (Phys. Rev. B 89, 195205), and count from that method's own band edges. The ions beyond the cell are added, as a second vibration that a point charge displaces, to the relaxation energies, Huang–Rhys factors, light, barriers and cross-sections. Cross-sections follow Alkauskas, Yan and Van de Walle (Phys. Rev. B 90, 075202), on each method's anharmonic curves. All take HSE06's electron–phonon coupling with the bands within 26 meV of the edge, uncorrected for the cell's charge, and a point charge's Sommerfeld factor at HSE06's harmonic mean mass. That analysis is by our own code. There is no spin–orbit coupling, dispersion term, vibrational entropy or narrowing of the gap by vibrations.", "lab_check": {"result": "This kind missed most of the marks that were set before it was compared with measurements. Only its levels passed. The figures are HSE06's, mostly for Si, Ge and GaN, and no gate oxide or silicon nitride was checked.", "levels": "Passed in HSE06 and DD-r²SCAN, and missed in the other two. 55 of 57 were found, and missed by 0.13 eV on average (10% of the gap), and by up to 0.67. DD-r²SCAN's missed by 0.13, HISS's by 0.18 and r²SCAN's by 0.28. Differences within a host missed by 0.14 eV, which is 90% of their mean size, though those over 0.2 eV had the right sign in 93% of pairs. The only three in oxides (Ga₂O₃ and ZnO) were all about 0.4 eV too shallow (34 to 71% of their depth). HSE06's gaps of GaN and AlN are 8% too narrow, and the other hybrids' 5 to 16% too wide. Oxides' gaps may be further off.", "relaxation_energies": "Missed. 20 were too large by 0.17 eV on average (53% of the measured mean), as an offset and not a factor, and the other hybrids' were larger still. In GaN about 0.07 eV of that comes from how the measured ones are defined. Changes within a host were good to 28%, and those over 0.1 eV had the right sign in 96% of pairs. Ten phonon energies were 37% too low, largely as they leave out the ions beyond the cell.", "light": "Missed. All 16 energies were too low, by 0.45 eV on average (17%; DD-r²SCAN's missed by 12% and HISS's by 11%) and by up to 1.3 in ZnO, though changes over 0.2 eV within a host all had the right sign. Ten widths in GaN were within 11% on average, but their order was unreliable.", "cross_sections": "Missed badly. 30 of 44 got a value. The 16 that release under three times their relaxation energy were off by a median factor of 10, and by up to 10⁵. The other 14 were off by a median factor of about 6,000, and by up to 10¹⁰ or more, nearly all too low, as were all 7 at attractive centres.", "barriers": "Missed. The cross-sections' own had a value for only 11, which missed by 0.02 eV on average, or as much as their size. Of the 16 classical barriers on the curves, 8 were under 0.1 eV, and the rest were 0.12 to 2.3 eV. So a high barrier or a small cross-section here doesn't show that the real capture is slow."}, "known_error": "A random sample, of 69 levels of 25 defects, was repeated in HSE06 in a cell about twice as large, at one k-point. In gaps over 2 eV the levels moved by 0.3% of the gap on average, the relaxation energies by 1.5% of their mean and the barriers by 5% of theirs. In narrower gaps those were 1.3%, 7% and 27%, the last mostly in a few cases. Cross-sections typically moved under twofold, but at worst by over 10⁵ (in Ge). By the later, fuller set of those repeats, about one in nine distances between the minima, and one in seven Huang–Rhys factors, moved by 10% or more. Searching 26 crossings in all coordinates changed their barriers by about 20% of their mean, and lowered 5 by over 0.1 eV. In a small cell, VASP's HSE06 repeated 172 sums of the two relaxation energies to 0.3% of their mean in the wider gaps, and to 0.5% in the narrower. In one more it ended in another electronic state, and was 55% higher. A barrier that rests on an extended curve is rough. Searching 47 defects again, with three times the random moves, found a state that was over 0.1 eV lower at 5 of their 154 stable charges (3%), all in oxides.", "definitions": "Q is the mass-weighted distance along the straight line from the higher charge's minimum (x = 0) to the lower's (x = 1). A charge's relaxation energy is its energy at the other's structure above its own minimum. Its phonon energy is from the cell's curvature along Q about that minimum, and its Huang–Rhys factor counts the phonons in its relaxation. A barrier on the curves is the least classical energy at which the two states meet, with the carrier at its band's edge. Tunnelling or a crossing off the line can make a real activation energy far lower, and a repulsive centre's field adds to it. Marcus's is (released − λ)²/4λ, for the mean relaxation energy λ, where the two are within twofold. A capture is inverted if it releases more than the final charge's relaxation energy. Light's energies are vertical ones, between the level and that band's edge. They're given where they lie in the gap and both charges keep the carrier on the defect, and don't show that it glows. A width is at half height, for a Gaussian. It takes one vibration along the line for all those in the cell, and so is narrower than they would give wherever soft and stiff ones both take part. A cross-section is for direct capture by many phonons alone, into one final structure, and is the coefficient over √(3kT/m), with the density-of-states mass. It leaves out capture through excited or hydrogen-like states, other vibrations, Auger capture and light, so a real one can be far larger. The carrier is taken to be in its band, though many oxides trap holes by themselves. A host's atom between the sites, with an empty site beside it, has sometimes just swung aside by about 1 Å, with its bonds whole. A small v is a vacancy.", "notes_with_values_in_HSE06_unless_they_name_another_method": ["Some of these results are doubtful; see the notes after them."], "band_gap_eV": {"HSE06": 2.23, "DD-r²SCAN": 2.6, "HISS": 2.75, "r²SCAN": 1.72}, "level_above_valence_band_eV": {"HSE06": 2.06, "DD-r²SCAN": 2.24, "HISS": 2.36, "r²SCAN": 1.74}, "distance_between_the_minima_u½Å": {"HSE06": 0.72, "DD-r²SCAN": 0.71, "HISS": 0.77, "r²SCAN": 0.64}, "longest_move_of_an_atom_Å": {"HSE06": 0.04, "DD-r²SCAN": 0.04, "HISS": 0.04, "r²SCAN": 0.04}, "part_of_each_relaxation_energy_from_ions_beyond_the_cell_eV": 0.08, "states": [{"charge": -1, "net_spin_μB": 2, "structure_in_HSE06": "One Ag lies on a 4-fold site of Si, with 4 C at 2.12 to 2.15 Å.", "relaxation_is_a_rough_one_from_an_extended_curve_in": "r²SCAN", "relaxation_energy_eV": {"HSE06": 0.26, "DD-r²SCAN": 0.26, "HISS": 0.29, "r²SCAN": 0.23}, "phonon_energy_meV": {"HSE06": 53, "DD-r²SCAN": 55, "HISS": 53, "r²SCAN": 54}, "Huang_Rhys_factor": {"HSE06": 4.0, "DD-r²SCAN": 4.0, "HISS": 4.6, "r²SCAN": 3.4}}, {"charge": -2, "net_spin_μB": 1, "structure_in_HSE06": "One Ag lies on a 4-fold site of Si, with 4 C at 2.15 to 2.16 Å.", "relaxation_energy_eV": {"HSE06": 0.26, "DD-r²SCAN": 0.27, "HISS": 0.31, "r²SCAN": 0.22}, "phonon_energy_meV": {"HSE06": 56, "DD-r²SCAN": 58, "HISS": 58, "r²SCAN": 56}, "Huang_Rhys_factor": {"HSE06": 3.9, "DD-r²SCAN": 4.0, "HISS": 4.6, "r²SCAN": 3.2}}], "electron_capture": {"reaction": "Ag_Si(-1) + e⁻ → Ag_Si(-2)", "centre": "repulsive", "energy_released_eV": {"HSE06": 0.17, "DD-r²SCAN": 0.36, "HISS": 0.39, "r²SCAN": -0.02}, "barrier_rests_on_an_extended_curve_in": "DD-r²SCAN and HISS", "barrier_on_the_curves_eV": {"HSE06": 0.01, "DD-r²SCAN": 0.01, "HISS": 0.01, "r²SCAN": 0.07}, "Marcus's_barrier_eV": {"HSE06": 0.01, "DD-r²SCAN": 0.01, "HISS": 0.01, "r²SCAN": 0.07}, "emitted_light_eV": {"DD-r²SCAN": 0.09, "HISS": 0.09}, "absorbed_light_that_frees_the_carrier_eV": {"HSE06": 0.42, "DD-r²SCAN": 0.63, "HISS": 0.68}, "direct_multiphonon_cross_section_at_300_K_cm²": {"HSE06": 3.6e-17, "DD-r²SCAN": 4.7e-17, "HISS": 5.3e-17, "r²SCAN": 2e-18}, "its_range_among_the_hybrids_in_decades": 0.2, "in_HSE06": {"coupling_eV_per_u½Å": 0.044, "coupling_taken_at": "Ag_Si(-2)", "Sommerfeld_factor_at_300_K": 0.018, "coefficient_at_300_K_cm³_per_s": 7.5e-10, "cross_section_cm²": {"150 K": 1.2e-17, "450 K": 5.2e-17}, "its_activation_energy_near_300_K_eV": 0.03}}, "hole_capture": {"reaction": "Ag_Si(-2) + h⁺ → Ag_Si(-1)", "centre": "attractive", "energy_released_eV": {"HSE06": 2.06, "DD-r²SCAN": 2.24, "HISS": 2.36, "r²SCAN": 1.74}, "barrier_rests_on_an_extended_curve_in": "HSE06, DD-r²SCAN, HISS and r²SCAN", "barrier_on_the_curves_eV": {"HSE06": "over 2.5", "DD-r²SCAN": "over 2.5", "HISS": "over 2.5", "r²SCAN": "over 2.5"}, "Marcus's_barrier_eV": {"HSE06": "over 2.5", "DD-r²SCAN": "over 2.5", "HISS": "over 2.5", "r²SCAN": "over 2.5"}, "emitted_light_eV": {"HSE06": 1.8, "DD-r²SCAN": 1.97, "HISS": 2.07}, "its_width_at_0_K_eV": {"HSE06": 0.32, "DD-r²SCAN": 0.33, "HISS": 0.34}, "absorbed_light_that_frees_the_carrier_eV": {"DD-r²SCAN": 2.51, "HISS": 2.67}, "doubts_on_the_cross_section": "In HSE06 the capture releases over three times its relaxation energy, where one vibration gives far too little, and other routes usually take over. The coupling is that of one of several orbitals of nearly the same energy, so the carrier's own may differ. An attractive centre often captures much faster through its hydrogen-like states.", "direct_multiphonon_cross_section_at_300_K_cm²": {"HSE06": "under 1e-24", "DD-r²SCAN": "under 1e-24", "HISS": "under 1e-24", "r²SCAN": 8.2e-24}, "in_HSE06": {"coupling_eV_per_u½Å": 0.02, "coupling_taken_at": "Ag_Si(-1)", "Sommerfeld_factor_at_300_K": 22.0}}, "agreement_between_methods": {"the_level_lies": {"in the gap's upper half": "HSE06, DD-r²SCAN and HISS", "outside the gap": "r²SCAN"}, "the_lower_barrier_on_the_curves_is": {"the electron's": "HSE06, DD-r²SCAN, HISS and r²SCAN"}, "the_electron's_capture_is": {"not inverted": "HSE06 and r²SCAN", "inverted": "DD-r²SCAN and HISS"}, "the_hole's_capture_is": {"inverted": "HSE06, DD-r²SCAN, HISS and r²SCAN"}, "range_of_λ_among_the_hybrids_as_percent_of_its_mean": 14}, "atoms_in_HSE06": {"orbital_that_takes_the_carrier": "By Löwdin's projections at x = 0.5 and one k-point, which can make like atoms differ, it has 27% on C3 (mostly p), 26% on C2 (mostly p) and 15% on Ag1 (mostly d), and 4% on the half of the atoms that is furthest from the defect.", "bonds_and_near_distances_that_change_most_Å_from_-1_to_-2": ["Si4–C3 1.845 → 1.797", "Si2–C2 1.845 → 1.797", "Si3–C3 1.845 → 1.815", "Si1–C2 1.845 → 1.815", "Si5–C3 1.824 → 1.797", "C2–Si6 1.823 → 1.797"], "columns": "atom | place at x = 0, in Å from the defect's middle | move to x = 1, in Å | moments at x = 0 and 1, in μB | Bader charges likewise", "nearest_atoms": ["Ag1 | 0.00 0.00 0.00 | 0.01 0.01 -0.03 | 0.39 0.21 | 0.35 0.30", "C1 | -1.22 -1.23 1.23 | 0.01 0.01 0.01 | 0.02 0.04 | -2.65 -2.64", "C2 | -1.19 1.26 -1.26 | -0.02 0.02 0.01 | 0.28 0.04 | -2.39 -2.64", "C3 | 1.26 -1.19 -1.26 | 0.02 -0.02 0.01 | 0.29 0.04 | -2.38 -2.64", "C4 | 1.26 1.26 1.19 | -0.01 -0.01 0.03 | 0.29 0.31 | -2.38 -2.36", "Si1 | -2.17 0.02 -2.21 | 0.01 0.03 0.01 | 0.04 0.02 | 2.86 2.86", "Si2 | -2.17 2.21 -0.02 | 0.00 -0.01 -0.02 | 0.04 0.00 | 2.86 2.87", "Si3 | 0.02 -2.17 -2.21 | 0.03 0.01 0.01 | 0.04 0.02 | 2.86 2.86", "Si4 | 2.21 -2.17 -0.02 | -0.01 0.00 -0.02 | 0.04 0.00 | 2.86 2.87", "Si5 | 2.22 0.03 -2.22 | -0.02 -0.03 0.01 | 0.02 0.00 | 2.88 2.87", "Si6 | 0.03 2.22 -2.22 | -0.03 -0.02 0.01 | 0.02 0.00 | 2.88 2.87"]}, "curves_in_HSE06": {"columns": "x | Q in u½Å | the cell's energy in eV above its own minimum, of Ag_Si(-1) | of Ag_Si(-2). Brackets mark a point that the curve leaves out, as one charge's electrons are changing their state there or before it, and a dash one that wasn't obtained.", "points": ["-3.96 | -2.84 | 2.591 | –", "-2.88 | -2.07 | 1.394 | –", "-1.88 | -1.35 | 0.597 | –", "-0.90 | -0.65 | 0.138 | (0.498)", "0.00 | 0.00 | 0.000 | 0.182", "0.25 | 0.18 | 0.011 | 0.103", "0.50 | 0.36 | 0.044 | 0.046", "0.75 | 0.54 | 0.098 | 0.012", "1.00 | 0.72 | 0.176 | 0.000", "1.87 | 1.34 | (0.468) | 0.148", "2.73 | 1.96 | – | 0.614", "3.58 | 2.57 | – | 1.413", "4.45 | 3.19 | – | 2.614"]}, "host_crystal": {"primitive_cell_Å": ["2.1783 -2.1783 0.0000", "-2.1783 0.0000 -2.1783", "2.1783 2.1783 0.0000"], "supercell_matrix": [[-3, 0, 3], [-3, 0, -3], [-3, -6, -3]], "nearest_image_Å": 13.1, "means_over_directions_in_r²SCAN": {"optical_permittivity": 6.55, "static_permittivity": 9.86, "mean_longitudinal_optical_phonon_meV": 121}, "masses_of_one_band_and_valley_in_HSE06": {"electron": {"density_of_states": 0.32, "harmonic_mean": 0.28}, "hole": {"density_of_states": 1.7, "harmonic_mean": 0.46}}}, "notes_on_the_results": {"notes_with_values_in_HSE06_unless_they_name_another_method": ["In the search for starts Ag_Si(-1) had another spin within 0.1 eV, so its spin is undecided.", "In r²SCAN the level lies outside the gap, so one of the two charges would give up its carrier to a band."]}, "run_times": ["HSE06 relaxation and search for lower electronic states in our DFT code, 3 runs (216 atoms): 43 to 58 s each on one H100.", "HSE06 in our DFT code: both charges' relaxations, the points of both curves, and the searches for lower electronic states (216 atoms): 421 s on one H100.", "HSE06 relaxation of the perfect supercell, and band edges in the primitive cell, in our DFT code (216 atoms): 14 s on one H200.", "HSE06 electron–phonon couplings with the band edges in our DFT code (216 atoms): 228 s on one H100.", "DD-r²SCAN in our DFT code: both charges' relaxations, the points of both curves, and the searches for lower electronic states (216 atoms): 663 s on one H100.", "DD-r²SCAN relaxation of the perfect supercell, and band edges in the primitive cell, in our DFT code (216 atoms): 22 s on one H100.", "HISS in our DFT code: both charges' relaxations, the points of both curves, and the searches for lower electronic states (216 atoms): 483 s on one H100.", "HISS relaxation of the perfect supercell, and band edges in the primitive cell, in our DFT code (216 atoms): 27 s on one H200.", "r²SCAN in our DFT code: both charges' relaxations, the points of both curves, and the searches for lower electronic states (216 atoms): 2,880 s on 32 vCPUs (AMD EPYC 9755).", "r²SCAN relaxation of the perfect supercell, and band edges in the primitive cell, in our DFT code (216 atoms): 41 s on 32 vCPUs (AMD EPYC 9755)."]}